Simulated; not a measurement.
{"material": "amorphous Si₃₄Ge₂₇Te₃₉", "family": "selector and phase-change alloys", "design": {"base": "Te", "second": "Ge", "second_percent": 27, "third": "Si", "third_percent": 34, "fourth": null, "fourth_percent": 0}, "nominal_atomic_percent": {"Ge": 27.0, "Si": 34.0, "Te": 39.0}, "method": "One cell of this glass, which learned potentials quenched from the melt and DFT then relaxed. One cell's values scatter about the glass's. The melts were cooled under a load, which was chosen to bring six trial glasses near their measured densities. So fast a quench leaves more disorder than a real glass has, and the composition may really crystallise or unmix. VASP then calculated the cells in r²SCAN+rVV10 at one k-point, without spin. A cell counts as relaxed if no force is over 0.15 eV/Å. A learned potential proposes how the ions follow a strain or a field, and directions in which it slides are pinned. That can leave one cell's modulus a fifth too high. The moduli are Voigt's averages, an upper bound. Neighbours are counted within 0.4 Å of the sum of their covalent radii but not across four-membered rings, and their means are over the atoms. The mean bond length averages each kind of bond's median. The formation energy is from the elements' crystals and molecules, whose runs had their own cutoff and k-meshes, with no correction. The electrons' responses are plain r²SCAN's. The spectrum is of independent electrons on a finer mesh, with the empty bands raised by HSE06's shift. Tauc's line is fitted where α is 100,000 to 400,000 per cm. The index is at 1550 nm, from that spectrum alone. The index leaves out the defects' absorption, below the Tauc gap or under 0.25 eV in r²SCAN. A nearly gapless cell's index can be a fifth from the others'.", "check_against_measurements": {"summary": "Against measurements on chalcogenide films and glasses, this method's mean error, and its root-mean-square error in a change, were: density 3% low and 4% (32 cases, and 1 with no value); Young's modulus 14% low and 20% (32 cases); index 7% high and 11% (18 cases); dielectric constant κ 4% high and 24% (8 cases, and 2 with no value); Tauc gap 22% low and 29% (27 cases). Over amorphous materials of all sorts, they were 1% high and 2% for 50 bond lengths, and 1% high and 13% for 53 coordination numbers. Between like materials the Tauc gap did no better than predicting no change. There were too few cases to judge dielectric constant κ. No formation energy or thermal conductivity was compared.", "properties": {"density": {"bar": "met", "least_change_taken_as_resolved": "10%"}, "Young's modulus": {"bar": "missed, with an error in a change of 20%, against a bar of 13% and 44% for predicting no change", "least_change_taken_as_resolved": "22%"}, "refractive index": {"bar": "missed, with an error in a change of 11%, against a bar of 3.5% and 22% for predicting no change", "least_change_taken_as_resolved": "13%"}, "mean bond length": {"bar": "missed, with an error in a change of 2.7% among films, against a bar of 2% and 22% for predicting no change", "least_change_taken_as_resolved": "4%"}, "mean coordination number": {"bar": "missed, with an error in a change of 13% (15% among films), against a bar of 10% and 69% for predicting no change", "least_change_taken_as_resolved": "17%"}}, "failed": {"Tauc gap, between like materials": "an error in a change of 29%, against a bar of 9% and 24% for predicting no change"}}, "atoms_in_the_cell": {"Ge": 27, "Si": 34, "Te": 39}, "density_g_per_cm3": 4.615, "youngs_modulus_gpa": 46.665, "mean_coordination": 3.2, "mean_bond_length_angstrom": 2.522, "formation_energy_ev_per_atom": 0.081, "static_dielectric_constant": 16.909, "refractive_index": 3.947, "tauc_gap_ev": 0.817, "bulk_modulus_gpa": 30.472, "shear_modulus_gpa": 18.744, "electronic_dielectric_constant": 12.768, "hse06_gap_between_levels_at_gamma_ev": 0.99, "failures": [], "structure_from_the_learned_potential": {"cubic_cell_side_angstrom": 14.197, "positions_angstrom": {"Ge": [[10.83, 2.066, 9.908], [8.388, 2.845, 3.512], [0.387, 14.022, 5.89], [10.731, 8.981, 9.441], [9.401, 1.235, 7.774], [10.523, 3.845, 2.491], [10.849, 0.991, 5.806], [9.234, 8.38, 11.545], [5.524, 0.803, 4.118], [11.301, 6.96, 6.405], [12.811, 7.314, 9.498], [6.066, 8.5, 6.1], [2.509, 1.639, 8.18], [5.53, 2.409, 9.875], [3.998, 0.244, 13.328], [7.511, 12.019, 6.053], [3.91, 13.79, 8.069], [0.879, 5.573, 6.441], [11.206, 6.264, 2.341], [12.994, 13.778, 12.227], [12.487, 7.274, 4.202], [6.255, 13.723, 12.393], [2.952, 9.83, 2.353], [0.463, 2.66, 1.082], [6.127, 2.306, 2.136], [6.459, 12.266, 2.143], [0.928, 0.148, 1.584]], "Si": [[3.283, 5.336, 6.686], [7.905, 8.502, 4.517], [4.435, 6.915, 5.278], [5.941, 0.757, 8.109], [9.642, 7.454, 0.966], [5.542, 10.806, 6.82], [13.592, 3.806, 7.35], [7.851, 13.592, 7.867], [2.394, 1.609, 12.266], [5.926, 7.175, 1.531], [3.671, 12.216, 6.291], [7.814, 8.433, 2.124], [10.494, 8.958, 13.501], [5.95, 10.964, 9.192], [7.219, 13.366, 4.134], [3.73, 13.372, 4.216], [6.834, 8.241, 12.054], [4.009, 12.033, 2.298], [4.12, 8.424, 0.797], [9.119, 10.358, 5.262], [5.689, 1.989, 6.165], [0.64, 7.099, 1.485], [1.69, 0.27, 3.938], [2.726, 13.043, 0.58], [3.946, 5.804, 8.881], [8.877, 5.702, 13.734], [12.665, 9.53, 12.633], [0.579, 9.434, 1.856], [3.568, 3.0, 6.407], [3.147, 2.548, 10.284], [8.089, 10.663, 1.513], [6.019, 8.714, 9.878], [0.214, 1.564, 7.611], [13.968, 10.734, 0.057]], "Te": [[11.139, 9.716, 6.689], [3.966, 12.221, 10.174], [6.298, 5.971, 13.418], [1.24, 11.711, 6.806], [9.452, 0.394, 3.535], [1.91, 11.31, 13.084], [7.635, 7.842, 8.125], [0.333, 5.671, 3.747], [6.26, 4.849, 9.234], [12.333, 1.955, 2.255], [9.353, 11.25, 13.597], [5.299, 5.492, 3.334], [11.725, 3.551, 5.646], [2.303, 4.891, 10.513], [12.276, 13.115, 5.308], [9.68, 5.8, 11.379], [0.257, 7.879, 7.476], [12.844, 0.386, 9.202], [10.105, 11.045, 3.03], [7.999, 3.14, 6.262], [3.692, 2.752, 14.161], [14.119, 2.098, 12.638], [9.465, 3.367, 0.14], [2.261, 2.737, 4.208], [10.453, 0.38, 11.989], [12.654, 4.647, 9.565], [0.051, 7.807, 11.667], [12.941, 5.917, 0.339], [8.179, 12.028, 9.817], [13.414, 9.726, 3.921], [7.171, 1.965, 11.766], [2.581, 6.608, 14.157], [7.205, 0.149, 0.728], [12.072, 10.965, 10.642], [3.614, 8.27, 9.315], [9.077, 6.349, 4.93], [12.909, 12.917, 0.946], [5.375, 9.927, 13.336], [2.789, 8.754, 4.751]]}}, "structure_relaxed_by_dft": {"cubic_cell_side_angstrom": 14.161, "positions_angstrom": {"Ge": [[10.75, 2.109, 10.098], [8.319, 2.891, 3.48], [0.364, 13.945, 5.948], [10.504, 9.17, 9.347], [9.403, 1.353, 7.818], [10.513, 3.835, 2.505], [10.801, 1.042, 5.809], [9.228, 8.397, 11.535], [5.485, 0.792, 4.131], [11.247, 6.959, 6.407], [12.648, 7.397, 9.471], [6.072, 8.481, 6.056], [2.476, 1.617, 8.194], [5.526, 2.4, 9.906], [3.995, 0.249, 13.264], [7.522, 12.023, 6.057], [3.889, 13.73, 8.065], [0.921, 5.574, 6.419], [11.171, 6.245, 2.346], [12.992, 13.646, 12.154], [12.451, 7.237, 4.197], [6.287, 13.771, 12.332], [2.985, 9.783, 2.335], [0.502, 2.667, 1.074], [6.043, 2.295, 2.135], [6.433, 12.211, 2.121], [0.952, 0.141, 1.598]], "Si": [[3.31, 5.308, 6.63], [7.908, 8.537, 4.47], [4.459, 6.878, 5.205], [5.934, 0.723, 8.149], [9.64, 7.44, 0.968], [5.575, 10.765, 6.822], [13.576, 3.801, 7.303], [7.897, 13.602, 7.874], [2.335, 1.614, 12.263], [5.915, 7.171, 1.511], [3.689, 12.14, 6.296], [7.806, 8.408, 2.1], [10.488, 8.927, 13.499], [5.986, 10.897, 9.187], [7.196, 13.328, 4.114], [3.712, 13.289, 4.224], [6.867, 8.228, 12.057], [4.01, 11.98, 2.29], [4.119, 8.4, 0.746], [9.144, 10.398, 5.185], [5.675, 1.95, 6.198], [0.673, 7.046, 1.489], [1.66, 0.217, 3.968], [2.742, 12.999, 0.577], [3.895, 5.781, 8.828], [8.91, 5.662, 13.683], [12.646, 9.487, 12.653], [0.633, 9.379, 1.847], [3.553, 2.966, 6.397], [3.139, 2.521, 10.289], [8.073, 10.623, 1.468], [6.038, 8.636, 9.854], [0.161, 1.544, 7.644], [13.946, 10.683, 0.088]], "Te": [[11.214, 9.746, 6.496], [3.968, 12.129, 10.152], [6.318, 5.91, 13.411], [1.238, 11.62, 6.846], [9.409, 0.448, 3.505], [1.844, 11.361, 12.985], [7.655, 7.813, 8.066], [0.316, 5.572, 3.719], [6.211, 4.831, 9.175], [12.338, 1.955, 2.322], [9.315, 11.203, 13.519], [5.189, 5.425, 3.231], [11.644, 3.649, 5.653], [2.24, 4.848, 10.442], [12.189, 13.073, 5.331], [9.562, 5.783, 11.275], [0.283, 7.854, 7.494], [12.672, 0.371, 9.187], [10.088, 11.099, 2.945], [7.925, 3.185, 6.234], [3.668, 2.774, 14.114], [14.023, 2.097, 12.624], [9.617, 3.346, 0.078], [2.297, 2.677, 4.178], [10.423, 0.262, 12.017], [12.53, 4.69, 9.449], [0.036, 7.792, 11.633], [12.937, 5.833, 0.367], [8.231, 11.941, 9.773], [13.413, 9.673, 3.901], [7.143, 2.143, 11.863], [2.608, 6.532, 14.129], [7.221, 0.139, 0.729], [12.089, 10.948, 10.667], [3.615, 8.252, 9.275], [9.04, 6.362, 4.898], [12.898, 12.876, 0.955], [5.294, 9.902, 13.222], [2.727, 8.65, 4.709]]}}, "run_times": ["melt and quench on a learned NEP in LAMMPS, and an anneal on PET-MAD-S 1.6, 6 runs (100 atoms): 1,394 to 1,851 s each on 4 vCPUs (AMD EPYC).", "r²SCAN+rVV10 relaxation in VASP, 6 runs (100 atoms): 436 to 1,188 s each on 16 vCPUs (AMD EPYC).", "r²SCAN response to a field in VASP, 3 runs (100 atoms): 1,317 to 2,815 s each on 16 vCPUs (AMD EPYC).", "r²SCAN+rVV10 force constants in VASP, 3 runs (100 atoms): 458 to 787 s each on 16 vCPUs (AMD EPYC, Intel Xeon).", "r²SCAN+rVV10 elastic constants in VASP, 6 runs (100 atoms): 558 to 1,125 s each on 16 vCPUs (AMD EPYC, Intel Xeon).", "HSE06 levels in VASP, 4 runs (100 atoms): 148 to 250 s each on 16 vCPUs (AMD EPYC, Intel Xeon).", "r²SCAN optical spectrum in VASP, 4 runs (100 atoms): 402 to 775 s each on 16 vCPUs (AMD EPYC, Intel Xeon).", "r²SCAN response to a field in VASP, with no result: 106 s on 16 vCPUs (AMD EPYC)."]}